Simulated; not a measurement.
{"formula": "Ca5Au3", "space_group": "P6_3/mcm", "property": "optical response and colour of a metal", "method": {"name": "r²SCAN", "program": "dft", "known_error": "In our tests on 21 metals, its reflectance near 633 nm missed the measured one by 4 percentage points in the median, but by 19 to 28 in copper, TiN and AuAl₂, and in an earlier test by 38 in VN."}, "notes": ["The spectrum is that of independent particles, without local fields or spin–orbit coupling. The free electrons' damping isn't calculated, but taken as 0.1 eV. The transitions between bands are smeared by 0.1 eV, and their lifetimes, which would smooth peaks and dips, are left out.", "A reflectance is a flat surface's at normal incidence, and the colour is that of its mirror reflection in daylight. They and ε are means over polarisations. The film is free-standing and has that mean ε, and the sunlight is AM1.5G. The sphere is far smaller than the wavelength, and a value for a range is a mean over photon energy.", "r²SCAN puts the filled d bands of Au too high, so any transitions from them begin too low, in a true metal by some tenths of an eV.", "The lowest plasmon is taken as the first energy at which ε₁ rises through zero with an ε₂ under 2, or under 5 if that zero is sharp. The strongest peak of energy loss can lie far higher."], "structure": {"cell": {"a": 8.817, "c": 6.622}, "sites": [["Ca", "4d", "1/3", "2/3", 0], ["Ca", "6g", 0.2593, 0, 0.25], ["Au", "6g", 0.6098, 0, 0.25]], "relaxed_in": "r²SCAN", "starting_structure": "a calculated one from the Alexandria database"}, "values": {"unscreened_plasma_energy_of_free_electrons_eV": 3.2, "least_unscreened_plasma_energy_over_polarisations_eV": 3.02, "polarisation_of_plasmon_and_onset": "along c", "lowest_plasmon_eV": 3.59, "interband_onset_eV": null, "width_of_clear_window_above_plasmon_eV": 0.0, "reflectance_percent": {"450 nm": 75, "550 nm": 77, "633 nm": 75, "650 nm": 75}, "permittivity_at_633_nm": {"ε1": -14, "ε2": 11}, "interband_ε2": {"0.5 eV": 60, "0.75 eV": 36, "1 eV": 31, "1.25 eV": 35, "1.5 eV": 28, "2 eV": 9.8, "3 eV": 1.2, "5 eV": 4.6}, "plasmonic_quality_−ε1/ε2_at_633_nm": 1.3, "colour_CIELAB": {"L*": 90, "a*": -1, "b*": 1, "C*": 1}, "sunlight_absorbed_by_an_opaque_piece_percent": 29, "daylight_through_a_10_nm_film_percent": 43, "width_of_hyperbolic_range_eV": 0.0, "absorption_of_a_small_sphere_in_water_um2_per_um3": {"400 to 700 nm": 59, "700 to 1350 nm": 4.4}, "mean_interband_ε2_from_800_to_2500_nm": 35}, "ground_state": {"method": "r²SCAN", "program": "dft", "energy_above_hull_meV_per_atom": 28, "magnetic_order": "none"}, "notes_on_the_results": {"notes": ["The free electrons' plasma energy is 3.20 eV (3.0 across c and 3.5 along c). The plasmon is given for light polarised along c, where the crystal conducts best. That polarisation's ε₁ first rises through zero at 1.11 eV, but with an ε₂ of 25 that is too damped to count as a plasmon. The lowest zero that is sharp, or has little loss, is the plasmon at 3.59 eV. By axis, the lowest plasmons are: 3.46 eV across c and 3.59 eV (a zero at 1.11 eV is too damped) along c.", "Up to 8 eV, the mean ε₂ of the transitions between bands has a local peak of 5.9 at 5.2 eV. For light polarised along c, the ε₂ of the transitions between bands is already over 1 at 0.3 eV, the lowest energy that is looked at, so no onset is given. But it falls under 1 higher up. Counting only energies below 5 eV, it stays there longest from 3.35 eV, and that stretch ends at 3.55 eV. It is over 1 at the plasmon, so no clear window, in which it would stay under 1, opens there.", "At 633 nm, depending on the polarisation, it reflects 76% across c and 73% along c, a contrast of 3 points.", "Between 0.5 and 5 eV, a small sphere of it in water absorbs with its most prominent peak at 3.02 eV, where its cross-section for each volume is 247 μm² per μm³ and ε is −3.3 + 1.1i for the polarisation that absorbs most. The sphere's plasmon needs ε₁ near −3.5 and a small ε₂.", "From 5.22 eV to 5.67 eV, ε₁ is negative for one polarisation and positive for another, and that is the widest of several such stretches. But to count as hyperbolic it has to be larger in size than ε₂ in both, and no such range is 0.05 eV wide. Within that stretch it comes nearest at 5.52 eV, where ε is 0.56 + 5.4i across c and −0.35 + 3.6i along c.", "The remaining notes are on the crystal's structure and ground state.", "The crystal lies 28 meV per atom above another structure of this formula, a measured one (COD 1510483) in space group I4/mcm."]}, "run_times": {"this_property": ["r²SCAN single point with independent-particle optics (16 atoms, 175 k-points, 279 bands, k·p interpolation between the k-points): 3.7 min on 4 vCPUs (Intel Xeon)."]}}